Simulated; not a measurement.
{"material": "amorphous SiO₂/largely crystalline HfO₂ with an oxide layer of 75% Mg and 25% Ba", "family": "dipole layers between amorphous silica and largely crystalline hafnia", "design": {"dopant": "Mg", "codopant": "Ba", "share": 25}, "added_cations_1e14_per_cm2": {"Ba": 1.81, "Mg": 5.44}, "method": "Learned potentials made this structure. NEP89 quenched the two films, and PET-MAD relaxed them, and then, with every mass set to 25 u, melted the middle of the stack at 5000 K, held it at 3200 K for 4.5 ps, cooled it to 1400 K in 9 ps and then to 100 K, and relaxed it. r²SCAN at 500 eV (PAW, Γ point, dipole correction) then relaxed it for up to 12 steps, towards 0.12 eV/Å. Atoms tagged 0 stayed where the potentials put them, and those tagged 2 moved as one body. The undoped stacks' and crystalline oxides' values were calculated beforehand in the DFT code, with the same PAW files. A threshold shift is the vacuum step of a blank, which is the same stack with a layer of HfO₂, less this stack's.", "check_against_measurements": "This method missed its check: for six elements, differences between mean shifts were 0.32 V off, where 0.25 was allowed and predicting no change gives 0.44. That supports a large change's direction, and not its size. The other quantities are unchecked. No measured shift was compared for Ba.", "limits": "There is no silicon channel, gate metal or fixed charge, and the layer was put at the interface by hand. The potentials have no explicit long-range electrostatics. PET-MAD's energies favour large dipoles more than r²SCAN's do, so it probably exaggerates differences between layers. The slab's free faces can set its gap. The melt's height is fixed by an assumed volume for each oxide, which the added thickness mostly repeats.", "note": "This is one small glass. Its step scatters from glass to glass by 0.6 to 1.2 V, depending on the layer, so only the mean of many is a prediction. A state's shares are as the DFT code divides it among the atoms, and another division would give other shares.", "zero_of_the_shifts": "The blank only adds HfO₂ to HfO₂, which should shift nothing, yet its vacuum step lies 0.26 ± 0.05 V from that of the stack with no layer, for an unknown cause. So the zero of these shifts is unsure by about that much, and those from the blank were mostly more negative than the measured ones.", "threshold_shift_of_all_cells_V": {"mean": -0.705, "standard_error": 0.079, "cells": 128, "mean_from_the_stack_with_no_layer": -0.441}, "r2SCAN": {"vacuum_step_hafnia_less_silica_eV": -0.043, "slab_gap_eV": 3.809, "highest_filled_state_shares": {"O": 0.95, "Si": 0.0, "Hf": 0.05, "Mg": 0.0, "Ba": 0.0}, "lowest_empty_state_shares": {"O": 0.62, "Si": 0.13, "Hf": 0.02, "Mg": 0.15, "Ba": 0.08}, "threshold_shift_V": -0.955, "largest_force_left_eV_per_angstrom": 0.868, "dopants": {"Ba": {"effective_coordination_number": 6.08, "oxygen_bond_angstrom": 2.779, "share_of_its_oxygens_on_Si": 0.5, "share_of_its_oxygens_on_Hf": 0.58}, "Mg": {"effective_coordination_number": 4.2, "oxygen_bond_angstrom": 2.017, "share_of_its_oxygens_on_Si": 0.5, "share_of_its_oxygens_on_Hf": 0.5}}, "Si_O_Si_bridges": 42, "oxygens_on_one_Si": 12, "O_O_bonds": 0}, "structure_from_the_learned_potentials": {"cell_angstrom": [10.5, 10.5, 28.0], "elements": "O O Si Si Si Si O Si O O O Si O O O O O O O O Si Si Si Si O O O O O O O Si O O O O O O Si O Si O O O Si Si Si Si O O Si Si Si O O O Si O O O O O O Si Si Si O O O O O O Hf O O O Hf O Hf O O Hf Hf O Hf O O O O Hf O Hf Hf O O O O O O O O O O O O O O O O Hf O O Hf Hf O Hf O O O O Hf Hf Hf O Hf Hf Hf Hf O O O O O O Hf O O O O Hf Hf O O Hf O O O Mg Mg Mg Ba Ba O O O Mg Mg O Mg O", "tags": "0100001111100111010100100100001000100110110110111110111110110001001100001121112222212221222111221122212121111112122221121212122112112221121121211111111111111111", "positions_angstrom": [[1.488, 1.186, 6.827], [3.892, 1.51, 9.812], [5.208, 3.607, 6.172], [2.001, 6.512, 8.392], [0.108, 1.765, 7.522], [2.524, 10.424, 6.602], [7.212, 6.392, 14.686], [8.409, 1.421, 11.642], [2.822, 3.334, 11.27], [3.504, 1.139, 12.59], [7.664, 1.231, 12.992], [10.142, 4.735, 7.822], [2.964, 9.984, 8.12], [10.221, 9.869, 9.671], [4.871, 9.612, 10.091], [5.971, 4.283, 15.536], [0.076, 7.246, 5.028], [8.483, 8.11, 10.317], [6.92, 10.474, 6.04], [5.342, 9.333, 12.884], [5.449, 0.636, 6.374], [6.545, 5.991, 6.313], [3.659, 4.737, 11.496], [3.738, 6.014, 6.036], [5.057, 3.62, 7.788], [6.768, 4.005, 9.781], [7.717, 6.801, 5.557], [5.443, 2.107, 5.695], [2.614, 6.814, 5.204], [1.752, 9.341, 5.67], [2.024, 7.316, 9.776], [5.653, 4.68, 8.851], [9.348, 0.839, 7.013], [1.266, 7.563, 7.396], [10.032, 1.053, 11.702], [9.539, 5.99, 7.001], [3.376, 6.123, 7.621], [3.524, 8.224, 11.677], [8.212, 4.324, 10.381], [9.103, 8.836, 6.143], [5.063, 8.693, 11.419], [0.267, 1.816, 9.141], [10.342, 3.314, 7.042], [8.554, 3.024, 11.251], [7.382, 5.122, 15.617], [9.23, 7.217, 5.957], [3.075, 1.745, 11.189], [4.629, 8.944, 14.359], [4.506, 5.04, 10.072], [9.216, 4.552, 9.152], [0.335, 0.71, 10.333], [4.172, 0.146, 8.999], [2.152, 7.368, 11.388], [4.434, 4.703, 12.933], [8.183, 5.653, 11.435], [8.361, 7.788, 12.902], [7.763, 7.297, 11.494], [7.96, 9.428, 8.237], [1.846, 0.605, 10.898], [7.909, 0.361, 10.459], [6.523, 4.466, 5.746], [3.907, 4.44, 5.608], [3.986, 0.092, 5.854], [8.606, 9.59, 9.695], [1.427, 7.761, 5.78], [8.323, 10.082, 6.811], [6.158, 7.506, 11.239], [2.454, 5.832, 11.773], [5.176, 6.732, 5.846], [1.083, 5.178, 8.432], [6.45, 5.825, 7.964], [5.37, 0.556, 7.993], [7.566, 1.532, 18.88], [9.274, 9.27, 15.285], [7.577, 4.086, 21.15], [9.284, 5.45, 19.269], [5.798, 9.419, 17.567], [0.547, 5.231, 17.361], [7.578, 7.867, 22.529], [0.582, 6.62, 20.947], [4.077, 4.092, 21.159], [5.828, 5.202, 21.433], [4.076, 7.87, 22.534], [7.501, 8.18, 17.134], [5.828, 10.458, 21.441], [0.577, 4.091, 21.159], [9.327, 1.321, 22.921], [7.538, 2.956, 17.361], [2.326, 1.326, 22.929], [4.077, 2.622, 22.553], [5.828, 1.323, 22.919], [0.688, 6.716, 18.792], [7.623, 6.881, 18.807], [4.413, 5.638, 17.162], [2.328, 9.018, 22.966], [2.327, 3.77, 22.972], [0.044, 2.565, 16.993], [5.762, 2.658, 19.179], [9.324, 3.766, 22.971], [0.58, 9.345, 21.149], [4.07, 1.373, 20.966], [7.631, 0.216, 17.272], [2.326, 6.576, 22.912], [3.963, 0.285, 17.286], [7.576, 1.368, 20.964], [9.326, 2.727, 19.211], [2.173, 2.667, 18.786], [5.867, 5.441, 19.297], [7.571, 5.468, 17.232], [5.759, 4.078, 17.751], [9.29, 0.164, 19.226], [4.065, 6.621, 20.948], [9.307, 9.403, 17.357], [0.579, 7.868, 22.534], [5.829, 9.014, 22.961], [2.327, 10.464, 21.446], [7.577, 9.341, 21.143], [4.07, 8.279, 17.334], [2.337, 7.997, 19.209], [4.076, 9.345, 21.149], [2.35, 9.328, 17.723], [0.577, 2.621, 22.554], [3.944, 1.63, 18.83], [9.328, 6.571, 22.901], [0.508, 1.513, 18.748], [9.327, 5.202, 21.433], [2.327, 5.208, 21.438], [4.111, 6.827, 18.816], [5.837, 0.163, 19.232], [5.83, 3.768, 22.972], [0.619, 10.467, 17.309], [2.309, 0.184, 19.31], [5.826, 6.574, 22.9], [0.579, 1.373, 20.966], [7.577, 2.619, 22.549], [2.438, 5.486, 19.216], [9.435, 7.926, 18.77], [9.326, 9.011, 22.959], [5.819, 9.366, 15.39], [9.37, 4.028, 17.673], [9.329, 10.458, 21.442], [3.203, 9.708, 14.472], [7.576, 6.615, 20.945], [4.324, 5.452, 14.871], [4.127, 3.01, 17.243], [2.571, 4.837, 15.436], [1.153, 8.344, 12.22], [2.46, 4.264, 17.556], [1.077, 6.189, 15.709], [10.186, 8.307, 13.663], [8.627, 1.592, 15.158], [3.287, 1.767, 15.112], [1.037, 7.825, 17.022], [8.715, 4.334, 15.184], [0.012, 6.542, 14.232], [7.528, 8.318, 14.988], [2.547, 9.852, 12.59], [5.889, 7.967, 19.052], [8.913, 5.798, 13.633], [4.344, 7.346, 14.454]]}, "structure_after_r2SCAN": {"cell_angstrom": [10.5, 10.5, 28.0], "elements": "O O Si Si Si Si O Si O O O Si O O O O O O O O Si Si Si Si O O O O O O O Si O O O O O O Si O Si O O O Si Si Si Si O O Si Si Si O O O Si O O O O O O Si Si Si O O O O O O Hf O O O Hf O Hf O O Hf Hf O Hf O O O O Hf O Hf Hf O O O O O O O O O O O O O O O O Hf O O Hf Hf O Hf O O O O Hf Hf Hf O Hf Hf Hf Hf O O O O O O Hf O O O O Hf Hf O O Hf O O O Mg Mg Mg Ba Ba O O O Mg Mg O Mg O", "tags": "0100001111100111010100100100001000100110110110111110111110110001001100001121112222212221222111221122212121111112122221121212122112112221121121211111111111111111", "positions_angstrom": [[1.488, 1.186, 6.827], [3.82, 1.526, 9.719], [5.208, 3.607, 6.172], [2.001, 6.512, 8.392], [0.108, 1.765, 7.522], [2.524, 10.424, 6.602], [7.557, 5.895, 14.377], [8.3, 1.291, 11.695], [2.884, 3.253, 11.348], [3.726, 0.862, 12.338], [7.594, 1.194, 13.082], [10.142, 4.735, 7.822], [2.964, 9.984, 8.12], [10.222, 9.871, 9.684], [4.942, 9.608, 10.024], [6.404, 3.751, 15.226], [0.076, 7.246, 5.028], [8.648, 7.933, 10.17], [6.92, 10.474, 6.04], [5.564, 9.231, 12.719], [5.449, 0.636, 6.374], [6.545, 5.991, 6.313], [3.816, 4.606, 11.498], [3.738, 6.014, 6.036], [5.057, 3.62, 7.788], [6.756, 3.947, 9.737], [7.717, 6.801, 5.557], [5.443, 2.107, 5.695], [2.614, 6.814, 5.204], [1.752, 9.341, 5.67], [2.027, 7.218, 9.814], [5.653, 4.68, 8.851], [9.348, 0.839, 7.013], [1.266, 7.563, 7.396], [9.948, 0.996, 11.745], [9.539, 5.99, 7.001], [3.376, 6.123, 7.621], [3.73, 8.112, 11.55], [8.207, 4.186, 10.322], [9.103, 8.836, 6.143], [5.239, 8.608, 11.265], [0.196, 1.819, 9.15], [10.342, 3.314, 7.042], [8.453, 2.854, 11.172], [7.823, 4.588, 15.26], [9.23, 7.217, 5.957], [3.064, 1.672, 11.133], [5.032, 8.646, 14.188], [4.514, 5.011, 10.029], [9.206, 4.463, 9.112], [0.27, 0.731, 10.362], [4.172, 0.146, 8.999], [2.354, 7.247, 11.393], [4.784, 4.422, 12.77], [8.289, 5.512, 11.348], [8.52, 7.697, 12.756], [7.913, 7.165, 11.383], [7.96, 9.428, 8.237], [1.772, 0.657, 10.908], [7.853, 0.113, 10.595], [6.523, 4.466, 5.746], [3.907, 4.44, 5.608], [3.986, 0.092, 5.854], [8.637, 9.476, 9.692], [1.427, 7.761, 5.78], [8.323, 10.082, 6.811], [6.323, 7.417, 11.048], [2.691, 5.75, 11.851], [5.176, 6.732, 5.846], [1.083, 5.178, 8.432], [6.45, 5.825, 7.964], [5.37, 0.556, 7.993], [8.08, 1.047, 18.546], [9.686, 8.856, 15.037], [8.103, 3.576, 20.812], [9.769, 4.953, 18.955], [6.321, 8.977, 17.303], [0.959, 4.846, 17.008], [8.103, 7.357, 22.19], [1.108, 6.11, 20.609], [4.603, 3.582, 20.821], [6.354, 4.693, 21.095], [4.601, 7.36, 22.196], [7.989, 7.7, 16.842], [6.353, 9.949, 21.103], [1.103, 3.581, 20.821], [9.853, 0.811, 22.583], [8.068, 2.469, 17.005], [2.852, 0.816, 22.591], [4.603, 2.112, 22.214], [6.353, 0.813, 22.581], [1.19, 6.284, 18.455], [8.105, 6.382, 18.484], [5.181, 5.361, 16.817], [2.853, 8.508, 22.627], [2.853, 3.261, 22.634], [0.633, 2.198, 16.71], [6.313, 2.175, 18.854], [9.849, 3.256, 22.632], [1.106, 8.835, 20.811], [4.595, 0.863, 20.628], [8.148, -0.249, 16.947], [2.852, 6.066, 22.574], [4.566, -0.068, 16.994], [8.102, 0.858, 20.626], [9.826, 2.227, 18.901], [2.641, 2.188, 18.55], [6.432, 4.961, 18.982], [8.113, 4.97, 16.855], [6.31, 3.635, 17.46], [9.815, -0.338, 18.902], [4.591, 6.111, 20.61], [9.836, 8.911, 17.079], [1.105, 7.358, 22.196], [6.355, 8.504, 22.622], [2.853, 9.954, 21.108], [8.103, 8.831, 20.804], [4.583, 7.885, 17.005], [2.825, 7.551, 18.788], [4.601, 8.836, 20.811], [2.851, 8.935, 17.306], [1.103, 2.111, 22.215], [4.438, 1.226, 18.555], [9.854, 6.061, 22.563], [1.031, 1.045, 18.423], [9.853, 4.692, 21.095], [2.853, 4.698, 21.1], [4.605, 6.406, 18.485], [6.391, -0.314, 18.943], [6.356, 3.258, 22.633], [1.096, 10.051, 16.965], [2.835, -0.303, 18.944], [6.351, 6.064, 22.561], [1.105, 0.863, 20.628], [8.103, 2.109, 22.211], [2.955, 5.028, 18.819], [9.922, 7.427, 18.483], [9.852, 8.502, 22.621], [6.301, 9.003, 15.13], [9.852, 3.564, 17.397], [9.854, 9.948, 21.104], [3.61, 9.394, 14.453], [8.101, 6.105, 20.607], [4.855, 5.206, 14.724], [4.57, 2.752, 17.112], [3.092, 4.61, 15.248], [1.407, 8.248, 12.242], [2.74, 3.732, 17.246], [1.451, 5.807, 15.336], [10.422, 7.934, 13.48], [9.39, 1.122, 14.797], [4.726, 1.504, 14.69], [1.434, 7.451, 16.664], [9.124, 3.837, 14.704], [0.316, 6.128, 13.857], [7.929, 7.842, 14.788], [2.805, 9.641, 12.66], [6.385, 7.5, 18.762], [9.262, 5.272, 13.295], [4.78, 7.061, 14.115]]}, "run_times": ["melt and quench of 2 cells with the learned potential PET-MAD, 64 runs (160 atoms): 1,922 to 4,741 s each on 4 vCPUs (AMD EPYC, Intel Xeon).", "r²SCAN relaxation, 128 runs (160 atoms): 96 to 1,049 s each on 16 vCPUs (AMD EPYC, Intel Xeon).", "HSE06 single point, 4 runs (160 atoms): 416 to 700 s each on 16 vCPUs (AMD EPYC, Intel Xeon)."]}